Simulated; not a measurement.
{"formula": "TiNiGa", "space_group": "P-62m", "property": "electric field gradients and quadrupole couplings", "method": {"name": "r²SCAN", "program": "our DFT code", "known_error": "In our tests on 74 crystals, none a known magnet or with a U, 83 quadrupole couplings lay typically 10% from the measured ones, but small ones can be far off, and in four salts with nearly degenerate d orbitals Fe's Mössbauer splittings were mostly 1.6 to 3 times too large."}, "notes": ["The gradients are for atoms at rest. Vzz is the tensor's principal value of largest size. A coupling is the size of eQVzz/h, for the isotope's tabulated quadrupole moment Q (Stone, IAEA, INDC(NDS)-0833, 2021). A site's number counts its element's sites in the structure's order."], "caution": "Some of these results are doubtful; see the notes after them.", "values": {"sites": {"Ti": {"Vzz_1e21_V_per_m2": 1.77, "asymmetry": 0.96, "isotope": "49Ti", "quadrupole_coupling_size_MHz": 10.6, "highest_NQR_line_MHz": 2.04}, "Ni1": {"Vzz_1e21_V_per_m2": 1.64, "asymmetry": 0.23, "isotope": "61Ni", "quadrupole_coupling_size_MHz": 6.42, "highest_NQR_line_MHz": 3.24}, "Ni2": {"Vzz_1e21_V_per_m2": 3.14, "asymmetry": 0.53, "isotope": "61Ni", "quadrupole_coupling_size_MHz": 12.3, "highest_NQR_line_MHz": 6.44}, "Ga": {"Vzz_1e21_V_per_m2": 4.61, "asymmetry": 0.24, "Vzz_axis": "along c", "isotope": "69Ga", "quadrupole_coupling_size_MHz": 19.1, "highest_NQR_line_MHz": 9.62}}}, "structure": {"cell": {"a": 6.755, "c": 3.102}, "sites": [["Ti", "3f", 0.3927, 0, 0], ["Ni", "1a", 0, 0, 0], ["Ni", "2d", "1/3", "2/3", 0.5], ["Ga", "3g", 0.727, 0, 0.5]], "relaxed_in": "r²SCAN", "starting_structure": "a measured one from the Crystallography Open Database"}, "ground_state": {"method": "r²SCAN", "program": "our DFT code", "energy_above_hull_meV_per_atom": 0, "magnetic_order": "antiferromagnetic", "kind_of_order_is_decided_in_this_method": false}, "notes_on_the_results": {"notes": ["By Löwdin's projections, Ga's p orbital along the axis of Vzz holds 0.83 electrons, and the two across it 0.95 each on average. These counts move charge from anions to cations, so they compare only between sites with like neighbours, and to about 0.03 electron. So small an imbalance says little about the gradient.", "The gradient at Ni1 and Ni2 is less sure than the known error says. In our repeats of gradients over 0.3 × 10²¹ V/m² that passed our other checks, our DFT code's and VASP's sizes differed by over a quarter at 17 of 48 sites of Ni and 12 of 44 of Ir, against 4% of all others.", "At Ti, Ni1 and Ni2, a coarser mesh of k-points may change the gradient by up to a quarter, or by 0.04 × 10²¹ V/m² where it is small.", "The gradients are those of the magnetic state, whose order, uneven filling of the orbitals or slight distortion can give a site a gradient or an asymmetry that the structure's symmetry forbids. Where it makes a site's atoms differ, the largest is given. Vzz runs from +1.37 to +1.77 at Ti. An NQR line leaves out the hyperfine field of that order, which would split it.", "Where the asymmetry is near 1, Vzz's sign and axis say little.", "The remaining notes are on the crystal's structure and ground state.", "Learned potentials relaxed some other structures of this formula and put them higher, and DFT didn't calculate them, so one may still be lower.", "The magnetic order is undecided, since the lowest states are too close to rank with confidence. DFT often gives a metal weak moments that the real one lacks, so this one's may not be real.", "In its magnetic order, a distortion shifts atoms by up to 0.02 Å, which is averaged out in the structure that is given."]}, "run_times": {"this_property": ["Our DFT code, r²SCAN single point with electric field gradients, 2 runs (18 atoms, spin-polarised): 2.2 min (360 k-points) and 4.1 min (800 k-points) on 16 vCPUs (AMD EPYC).", "Our DFT code, r²SCAN single point (18 atoms, 512 k-points, spin-polarised): 3.9 min on 16 vCPUs (AMD EPYC).", "Together these used 2.7 vCPU-hours."]}}